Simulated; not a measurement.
{"formula": "AcBiAs2", "space_group": "Pm", "property": "effective masses", "method": {"name": "r²SCAN+rVV10 without spin–orbit coupling or phonons, as the bare bands' conductivity masses, averaged over each edge's carriers at 300 K", "program": "The DFT code and BoltzTraP2 26.3.1", "known_error": "In our tests on two lead chalcogenides, of whose gaps spin–orbit coupling takes much, masses without it were about four times the measured ones or more."}, "notes": ["A carrier's mass is the harmonic mean over directions.", "The distance to the next band is the least at one k-point, among the states within 0.1 eV of the edge.", "Coordinates of k are in the reciprocal axes of the conventional cell.", "The remaining notes are on the crystal's structure and ground state.", "Without spin–orbit coupling, the gap in r²SCAN+rVV10 of a compound of Pb, Bi or Po can be far wider than the real one, as it is in PbTe and Bi₂Te₃.", "With spin–orbit coupling a gap in r²SCAN+rVV10 is usually too narrow, so it needn't be nearer the real one than the gap without."], "caution": "Some of these results are doubtful; see the notes after them.", "structure": {"cell": {"a": 4.55, "b": 4.374, "c": 6.358, "beta": 94.63}, "sites": [["Ac", "1a", 0, 0, 0], ["Bi", "1b", 0.3857, 0.5, 0.562], ["As", "1a", 0.9804, 0, 0.5071], ["As", "1b", 0.4897, 0.5, 0.0023]], "relaxed_in": "r²SCAN+rVV10", "starting_structure": "a calculated one from the Alexandria database"}, "values": {"electron_mass_mₑ": 0.2, "electron_masses_by_direction_mₑ": {"along b": 0.12, "along a": 0.22, "normal to the ab plane": 0.54}, "electron_density_of_states_mass_mₑ": 0.55, "effective_density_of_conduction_states_at_300_K_per_cm3": 1e+19, "conduction_bottom_at": "near k = (0.52, 0.03, −0.4)", "distance_to_the_next_conduction_band_eV": 0.75, "hole_mass_mₑ": 0.26, "hole_masses_by_direction_mₑ": {"along b": 0.14, "normal to the bc plane": 0.26, "along c": 1.4}, "hole_density_of_states_mass_mₑ": 0.59, "effective_density_of_valence_states_at_300_K_per_cm3": 1.1e+19, "valence_top_at": "near k = (0.5, 0.04, 0)", "distance_to_the_next_valence_band_eV": 0.8}, "ground_state": {"method": "r²SCAN+rVV10", "program": "dft", "energy_above_hull_meV_per_atom": 54, "magnetic_order": "none"}, "notes_on_the_results": {"notes": ["Spin–orbit coupling, which is left out, takes much of HSE06's gap, so the real masses may be far from these, and even several times lighter.", "With spin–orbit coupling HSE06 leaves little or no gap, so the real crystal may be a semimetal without these band edges."]}, "run_times": {"this_property": ["r²SCAN+rVV10 single point with band energies, 3 runs (4 atoms, 200 k-points): from 38 s (bands at 2 k-points) to 72 s (bands at 242 k-points) on 4 vCPUs (Intel Xeon), summing to 3.0 min.", "r²SCAN+rVV10 single point with band energies, 3 runs (4 atoms, 200 k-points): from 15 s (bands at 282 k-points) to 32 s (bands at 320 k-points) on 16 vCPUs (Intel Xeon), summing to 76 s.", "BoltzTraP2, band interpolation and Boltzmann transport (4 atoms, 4 bands, 616 irreducible k-points): 8 s on 4 vCPUs (AMD EPYC).", "Together these used 33 vCPU-minutes."]}}